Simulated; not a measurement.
{"reaction": "MoCp(allyl)(CO)2 + H2 → MoCpH(CO)2 + propene", "what": "Exchange of allyl in (allyl)dicarbonyl(cyclopentadienyl)molybdenum with H2, in the gas", "ligands": {"Cp": "cyclopentadienyl", "allyl": "allyl", "CO": "carbonyl"}, "about": "Each species is calculated as one uncharged molecule in vacuum, in its lowest form found, whatever its form in a real solid, liquid or vapour. Molecules are chosen to fill series, and some have never been made.", "method": {"program": "The DFT code, in Gaussian basis sets, with all electrons and scalar relativity (X2C).", "structures": "Shapes, conformers and spins were searched with the learned potential OrbMol-v2. The lowest few of each spin were then relaxed in PBE0-D3(BJ), which also gave the harmonic vibrations. That used x2c-TZVPPall on C and H, and the energies' basis on other atoms.", "energies": "Single points on those structures, each with a search for lower electronic states, in x2c-TZVPPall (quadruple zeta from K on) with added diffuse functions, and with no counterpoise correction. Open shells are unrestricted, and so is a singlet where that lowers it. Each species has the spin that is lowest in ωB97M-V, which is the main method. ωB97M(2) is a double hybrid. Its second-order term can fail badly for a partly filled d shell, above all in the first row.", "CCSD(T)": "On restricted Hartree–Fock orbitals, in x2c-TZVPPall, plus MP2's change on going to x2c-QZVPPall with added diffuse functions. Hf to Hg instead have cc-pwCVTZ-PP and cc-pwCVQZ-PP, with core potentials. The valence is correlated, with any shells just under it, and the rest is frozen. It isn't extrapolated to a complete basis.", "thermal_terms": "An ideal gas at 1 bar, of rigid rotors with PBE0-D3(BJ)'s unscaled harmonic vibrations. The entropy of modes under about 100 cm⁻¹ is damped by Grimme's formula. Only one conformer counts, so entropies and free energies of floppy molecules are rough. All the methods share these terms, and the spin–orbit shift.", "charges_and_bond_orders": "Intrinsic charges and spin populations come from the DFT code's own form of intrinsic atomic orbitals, and bond orders are Wiberg–Mayer indices in similar orbitals.", "spin_orbit_coupling": "Its shift is that of self-consistent two-component PBE0, in a triple-zeta basis with spin–orbit core potentials on heavy atoms. A light degenerate radical has its first-order lowering instead, and a free F, Cl or Br atom has its hydride's shift plus that lowering (an atom's from the DFT code's built-in PBE atom)."}, "check_against_measurements": "This reaction counts as unchecked, as the check had too few cases like it. On 30 measured exchange enthalpies (nearly all the mean, per ligand, of replacing all of a centre's halides, methyls or hydrides with HF or water), ωB97M-V is off by a mean of 5 kJ/mol (11%), and passes the marks that were set beforehand.", "check_of_the_search": "Of 139 random reactions that were searched again, with 2.5 times the effort and other random starts, 0 of 263 species and 2 of 32 saddles came out over 4 kJ/mol lower. The largest fall in a barrier was 41 kJ/mol (13%). The reaction enthalpies moved by a mean of 0.1 kJ/mol (0.04%). That leaves out 1 whose repeat hadn't ended.", "doubts": ["Some of these results are doubtful; see the notes after them."], "products_less_reactants": {"enthalpy_at_298_K_kJ_per_mol": {"ωB97M-V": 129.3, "PBE0-D3(BJ)": 136.2, "r²SCAN-D4": 140.0, "ωB97M(2)": 151.8, "CCSD(T)": 146.7}, "agreement": "The 5 values agree on its sign. They span 22 kJ/mol, or 17% of ωB97M-V's.", "its_parts_kJ_per_mol": {"ωB97M-V electronic energy": 120.7, "spin–orbit shift": -0.2, "PBE0-D3(BJ) zero-point energy": 12.5, "heating to 298 K": -3.6}, "PBE0-D3(BJ)_entropy_at_298_K_J_per_mol_K": 80, "ωB97M-V_Gibbs_energy_at_1_bar_kJ_per_mol": {"298 K": 105, "500 K": 90, "700 K": 75}, "D3(BJ)_dispersion's_part_of_PBE0's_value_kJ_per_mol": 20.1}, "barrier": {"path": "One step, in the reactant's spin, in which one molecule of the co-reactant binds to the centre, and passes a hydrogen to the leaving ligand's donor atom. No other mechanism was searched, and one may be faster. Oxidative addition followed by reductive elimination, a common path on a centre with d electrons to spare, wasn't searched.", "search": "It's the lowest found in 24 tries with the learned potential OrbMol-v2, refined in PBE0-D3(BJ). Only the potential's own saddle, which lies close by, was followed downhill to both sides.", "check_against_measurements": "This kind of step is unchecked, as the check had no such case. A check on 9 measured activation energies (of β-hydride elimination from alkyls of B, Al and Ga, and of the decay of SiH4, Si2H6 and GeH4) missed its marks, as only 5 gave a saddle in PBE0. With ωB97M-V added for such saddles, 9 of the same cases give one, and ωB97M-V is off by a mean of 10 kJ/mol (6.3%), and most on Si2H6, whose saddle lies under its products. Its changes between like molecules are 83% off, and too few are clear for a verdict.", "from_the_separate_reactants_to_the_saddle_without_tunnelling": {"enthalpy_at_298_K_kJ_per_mol": {"ωB97M-V": 214.1, "PBE0-D3(BJ)": 199.2, "r²SCAN-D4": 196.9, "ωB97M(2)": 222.9, "CCSD(T)": 226.6}, "agreement": "The 5 values agree on its sign. They span 30 kJ/mol, or 14% of ωB97M-V's.", "its_parts_kJ_per_mol": {"ωB97M-V electronic energy": 216.9, "spin–orbit shift": -0.1, "PBE0-D3(BJ) zero-point energy": 3.1, "heating to 298 K": -5.8}, "PBE0-D3(BJ)_entropy_at_298_K_J_per_mol_K": -106, "ωB97M-V_Gibbs_energy_at_1_bar_kJ_per_mol": {"298 K": 246, "500 K": 269, "700 K": 293}, "D3(BJ)_dispersion's_part_of_PBE0's_value_kJ_per_mol": -4.9}, "saddle_in_PBE0-D3(BJ)": {"imaginary_wavenumber_cm⁻¹": 1477, "breaking": [{"bond": "H–H", "length_Å": 1.001, "order": 0.42}, {"bond": "Mo–C", "length_Å": 3.58, "order": 0.1}], "forming": [{"bond": "C–H", "length_Å": 1.496, "order": 0.32}, {"bond": "Mo–H", "length_Å": 1.821, "order": 0.35}], "moving_hydrogen's_intrinsic_charge_e": 0.2, "centre's_intrinsic_charge_e": 0.6, "atoms_Å": "Mo 0.000 0.000 0.000; C 0.899 0.963 1.910; C -0.067 1.906 1.468; C 0.307 2.361 0.193; C 1.521 1.712 -0.167; C 1.902 0.864 0.908; H 0.900 0.461 2.864; H -0.943 2.212 2.018; H -0.235 3.072 -0.412; H 2.081 1.880 -1.073; H 2.802 0.275 0.967; C -3.220 1.050 -1.159; C -2.874 0.674 0.129; C -2.282 -0.559 0.487; H -3.577 2.052 -1.354; H -3.486 0.288 -1.886; H -2.869 1.456 0.886; H -2.548 -1.416 -0.124; H -2.268 -0.778 1.551; C 0.900 -1.014 -1.393; O 1.455 -1.608 -2.206; C 0.125 -1.810 0.711; O 0.224 -2.874 1.135; H -0.959 0.229 -1.531; H -1.758 0.807 -1.361"}}, "rates": {"method": "Transition-state theory for this one path, with no tunnelling or recrossing, for a free precursor molecule in 100 Pa of the co-reactant. It's capped where the step or its reverse would outrun the collisions of hard spheres 5 Å across. Oxidative addition followed by reductive elimination, a common path on a centre with d electrons to spare, wasn't searched. It's the forward rate alone, in the high-pressure limit, so a small molecule at a reactor's pressure can be far slower, and a surface far faster. The rates aren't checked against measurements, and an error of 10 kJ/mol changes one 8-fold at 300 °C. The methods share their entropies, whose error can be tenfold too, and isn't in the spread.", "200 °C": {"log10_of_the_rate_per_s": {"ωB97M-V": -19.3, "PBE0-D3(BJ)": -17.7, "r²SCAN-D4": -17.4, "ωB97M(2)": -20.3, "CCSD(T)": -20.7}, "spread_across_methods_in_powers_of_ten": 3.3, "in_ωB97M-V": {"set_by": "the saddle", "ΔH_kJ_per_mol": 212, "log10_of_the_prefactor_of_exp(−ΔH/RT)_per_s": 4.1}}, "300 °C": {"log10_of_the_rate_per_s": {"ωB97M-V": -15.2, "PBE0-D3(BJ)": -13.9, "r²SCAN-D4": -13.7, "ωB97M(2)": -16.0, "CCSD(T)": -16.4}, "spread_across_methods_in_powers_of_ten": 2.7, "in_ωB97M-V": {"set_by": "the saddle", "ΔH_kJ_per_mol": 212, "log10_of_the_prefactor_of_exp(−ΔH/RT)_per_s": 4.1}}, "400 °C": {"log10_of_the_rate_per_s": {"ωB97M-V": -12.3, "PBE0-D3(BJ)": -11.2, "r²SCAN-D4": -11.0, "ωB97M(2)": -13.0, "CCSD(T)": -13.3}, "spread_across_methods_in_powers_of_ten": 2.3, "in_ωB97M-V": {"set_by": "the saddle", "ΔH_kJ_per_mol": 211, "log10_of_the_prefactor_of_exp(−ΔH/RT)_per_s": 4.1}}}, "species": [{"species": "MoCp(allyl)(CO)2", "name": "(allyl)dicarbonyl(cyclopentadienyl)molybdenum", "formula": "C10H10MoO2", "spin": "singlet", "spins_tried": ["singlet", "triplet", "quintet"], "starts_relaxed": {"by the learned potential": 46, "by DFT, until clearly higher": 7}, "in_PBE0-D3(BJ)": {"bonds_to_the_centre": [{"ligand": "Cp", "count": 1, "binds": "by 5 of its 5 possible donor atoms", "distances_Å": {"Mo–C": [2.303, 2.338, 2.339, 2.393, 2.394]}, "sum_of_those_bonds'_orders": 1.21, "ligand's_intrinsic_charge_e": -0.25}, {"ligand": "allyl", "count": 1, "binds": "by 3 of its 3 possible donor atoms", "distances_Å": {"Mo–C": [2.205, 2.315, 2.316]}, "sum_of_those_bonds'_orders": 1.35, "ligand's_intrinsic_charge_e": -0.17}, {"ligand": "CO", "count": 2, "distances_Å": {"Mo–C": 1.937}, "bond_order": 1.12, "relaxed_force_constant_N_per_m": 322, "ligand's_intrinsic_charge_e": -0.11}], "angles_degrees": {"C–Mo–C": [80], "C–Mo–Cp": [121], "C–Mo–allyl": [97], "Cp–Mo–allyl": [129]}, "centre's_charge_e": {"intrinsic": 0.64, "Bader": 1.33}, "dipole_moment_D": 4.24, "highest_filled_level_eV": -5.75, "orbital_gap_eV": 4.95, "zero_point_energy_kJ_per_mol": 456.1, "entropy_at_298_K_J_per_mol_K": 458, "strongest_harmonic_infrared_bands_[cm⁻¹,km/mol]": [[502, 28], [645, 29], [820, 74], [1997, 912], [2060, 1062]], "atoms_Å": "Mo 0.000 0.000 0.000; C 1.358 0.510 1.834; C 0.423 1.566 1.759; C 0.624 2.248 0.536; C 1.684 1.617 -0.151; C 2.143 0.537 0.650; H 1.470 -0.181 2.654; H -0.319 1.807 2.505; H 0.061 3.100 0.185; H 2.088 1.917 -1.105; H 2.966 -0.120 0.418; C -1.770 0.519 -1.398; C -2.136 0.545 -0.038; C -2.109 -0.656 0.698; H -1.693 1.457 -1.935; H -2.049 -0.332 -2.006; H -2.279 1.492 0.470; H -2.409 -1.579 0.218; H -2.291 -0.618 1.765; C 0.401 -0.692 -1.765; O 0.667 -1.097 -2.810; C 0.057 -1.898 0.388; O 0.117 -3.023 0.626"}}, {"species": "H2", "name": "hydrogen", "formula": "H2", "smiles": "[H][H]", "spin": "singlet"}, {"species": "MoCpH(CO)2", "name": "dicarbonyl(cyclopentadienyl)hydridomolybdenum", "formula": "C7H6MoO2", "spin": "singlet", "spins_tried": ["singlet", "triplet", "quintet"], "electronic_energies_of_other_low_spins_over_this_one_kJ_per_mol": {"triplet": {"ωB97M-V": 11.9, "PBE0-D3(BJ)": 16.4, "r²SCAN-D4": 16.4, "ωB97M(2)": 28.9}}, "starts_relaxed": {"by the learned potential": 58, "by DFT, until clearly higher": 4}, "in_PBE0-D3(BJ)": {"bonds_to_the_centre": [{"ligand": "Cp", "count": 1, "binds": "by 5 of its 5 possible donor atoms", "distances_Å": {"Mo–C": [2.245, 2.246, 2.346, 2.347, 2.37]}, "sum_of_those_bonds'_orders": 1.51, "ligand's_intrinsic_charge_e": -0.22}, {"ligand": "H", "count": 1, "distances_Å": {"Mo–H": 1.666}, "bond_order": 0.7, "relaxed_force_constant_N_per_m": 226, "ligand's_intrinsic_charge_e": -0.03}, {"ligand": "CO", "count": 2, "distances_Å": {"Mo–C": 1.966}, "bond_order": 1.11, "relaxed_force_constant_N_per_m": 255, "ligand's_intrinsic_charge_e": -0.12}], "angles_degrees": {"C–Mo–C": [101], "C–Mo–Cp": [127], "C–Mo–H": [69], "Cp–Mo–H": [105]}, "centre's_charge_e": {"intrinsic": 0.51, "Bader": 1.21}, "dipole_moment_D": 3.82, "highest_filled_level_eV": -5.98, "orbital_gap_eV": 3.24, "zero_point_energy_kJ_per_mol": 285.6, "entropy_at_298_K_J_per_mol_K": 404, "strongest_harmonic_infrared_bands_[cm⁻¹,km/mol]": [[521, 35], [541, 28], [817, 49], [2010, 1686], [2076, 787]], "atoms_Å": "Mo 0.000 0.000 0.000; C -2.056 0.461 0.777; C -1.505 1.653 0.203; C -0.420 2.071 1.019; C -0.295 1.128 2.063; C -1.307 0.151 1.944; H -2.925 -0.067 0.421; H -1.889 2.174 -0.658; H 0.192 2.946 0.873; H 0.475 1.138 2.823; H -1.481 -0.674 2.616; H -0.941 -0.228 -1.356; C -0.229 -1.913 -0.394; O -0.484 -3.010 -0.616; C 0.925 0.616 -1.622; O 1.370 1.052 -2.587"}}, {"species": "propene", "name": "propene", "formula": "C3H6", "smiles": "C=CC", "spin": "singlet"}], "notes_on_the_results": {"doubts": ["In ωB97M-V the triplet of MoCpH(CO)2 is only 12 kJ/mol higher, which is too little to be sure of its spin."]}, "run_times": ["search over shapes, conformers and spins, with the learned potential OrbMol-v2, 4 runs (2 to 23 atoms): 10 to 282 s each on 4 vCPUs (AMD EPYC).", "PBE0-D3(BJ) relaxations and vibrations, in the DFT code (23 atoms): 680 s on 16 vCPUs (AMD EPYC).", "single points in four functionals, with PBE0's charges and bond orders, in the DFT code, 2 runs (23 to 25 atoms): 126 to 448 s each on 16 vCPUs (AMD EPYC).", "PBE0-D3(BJ) relaxations and vibrations, in the DFT code, 2 runs (2 to 9 atoms): 3 to 12 s each on 4 vCPUs (AMD EPYC).", "single points in four functionals, with PBE0's charges and bond orders, in the DFT code, 2 runs (2 to 9 atoms): 10 to 27 s each on 4 vCPUs (AMD EPYC).", "PBE0-D3(BJ) relaxations and vibrations, in the DFT code (16 atoms): 1,316 s on 8 vCPUs (AMD EPYC).", "single points in four functionals, with PBE0's charges and bond orders, in the DFT code, 2 runs (16 atoms): 218 to 510 s each on 8 vCPUs (AMD EPYC).", "PBE0 single points without and with spin–orbit coupling, in the DFT code, 3 runs (16 to 25 atoms): 24 to 46 s each on 8 vCPUs (AMD EPYC).", "CCSD(T) in a triple-zeta basis, and MP2 in a quadruple-zeta one, in the DFT code, 2 runs (23 to 25 atoms): 44 to 50 s each on one H200.", "PBE0 single points without and with spin–orbit coupling, in the DFT code, 2 runs (2 to 9 atoms): 3 to 4 s each on 4 vCPUs (AMD EPYC).", "CCSD(T) in a triple-zeta basis, and MP2 in a quadruple-zeta one, in the DFT code (2 atoms): 3 s on 4 vCPUs (AMD EPYC).", "CCSD(T) in a triple-zeta basis, and MP2 in a quadruple-zeta one, in the DFT code (16 atoms): 645 s on 16 vCPUs (AMD EPYC).", "CCSD(T) in a triple-zeta basis, and MP2 in a quadruple-zeta one, in the DFT code (9 atoms): 7 s on 8 vCPUs (AMD EPYC).", "search for the saddle point, with the learned potential OrbMol-v2 (25 atoms): 600 s on 4 vCPUs (AMD EPYC).", "PBE0-D3(BJ) saddle search and vibrations, in the DFT code (25 atoms): 202 s on 16 vCPUs (AMD EPYC)."]}